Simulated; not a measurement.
{"formula": "Ba8Sn4S15", "space_group": "Pca2_1", "property": "a calculation that gave no result", "of": "relaxed structure and ground state", "method": {"name": "r²SCAN", "program": "VASP 6.6.1", "in_general": "The crystal is relaxed with density functional theory in VASP, a plane-wave PAW code, using r²SCAN, a meta-GGA functional, with spin. DFT starts from a learned potential's guess (PET-MAD or PET-OMat) where that lies near the starting structure, and from the starting structure too where the guess goes far. A few collinear magnetic orders are tried wherever a moment survives, and the relaxation keeps the starting symmetry unless such an order lowers it. All this is at 0 K, for perfectly ordered crystals, without zero-point energy, spin–orbit coupling, a Hubbard U or long-range dispersion forces. VASP gives the energies, forces and stresses, and our own optimiser moves the atoms and the cell, with the stress corrected for the finite cutoff."}, "notes": ["Its times may leave out other runs that it had begun."], "structure": {"relaxed_in": null, "starting_structure": "a measured one from the Crystallography Open Database", "before_relaxation": {"space_group": "Pca2_1", "cell": {"a": 28.715, "b": 8.508, "c": 25.367}, "sites": [["Ba", "4a", 0.0126, 0.155, 0], ["Ba", "4a", 0.0182, 0.5545, 0.1428], ["Ba", "4a", 0.0201, 0.0617, 0.3128], ["Ba", "4a", 0.0239, 0.3533, 0.4631], ["Ba", "4a", 0.1069, 0.7438, 0.3759], ["Ba", "4a", 0.1172, 0.7947, 0.7213], ["Ba", "4a", 0.1237, 0.4208, 0.9069], ["Ba", "4a", 0.1281, 0.292, 0.7212], ["Ba", "4a", 0.1313, 0.9082, 0.1941], ["Ba", "4a", 0.1314, 0.9448, 0.5412], ["Ba", "4a", 0.1374, 0.394, 0.2546], ["Ba", "4a", 0.1377, 0.7536, 0.0368], ["Ba", "4a", 0.2237, 0.5648, 0.4554], ["Ba", "4a", 0.225, 0.084, 0.9904], ["Ba", "4a", 0.242, 0.4481, 0.1246], ["Ba", "4a", 0.248, 0.9487, 0.3218], ["Sn", "4a", 0.0038, 0.0591, 0.1528], ["Sn", "4a", 0.0069, 0.5638, 0.306], ["Sn", "4a", 0.1179, 0.3267, 0.0725], ["Sn", "4a", 0.122, 0.9118, 0.8902], ["Sn", "4a", 0.1266, 0.4293, 0.5622], ["Sn", "4a", 0.1437, 0.1656, 0.403], ["Sn", "4a", 0.2374, 0.4333, 0.8101], ["Sn", "4a", 0.2435, 0.9207, 0.6379], ["S", "4a", 0.019, 0.2703, 0.8754], ["S", "4a", 0.0418, 0.0651, 0.7185], ["S", "4a", 0.0433, 0.7652, 0.6038], ["S", "4a", 0.0449, 0.5318, 0.7425], ["S", "4a", 0.049, 0.8962, 0.0959], ["S", "4a", 0.0572, 0.7427, 0.8804], ["S", "4a", 0.0585, 0.493, 0.0175], ["S", "4a", 0.0601, 0.207, 0.201], ["S", "4a", 0.0618, 0.3917, 0.348], ["S", "4a", 0.0639, 0.257, 0.5784], ["S", "4a", 0.0655, 0.0273, 0.4373], ["S", "4a", 0.0646, 0.71, 0.2578], ["S", "4a", 0.1063, 0.6027, 0.4906], ["S", "4a", 0.114, 0.0793, 0.9661], ["S", "4a", 0.1334, 0.5503, 0.1401], ["S", "4a", 0.1372, 0.0476, 0.3097], ["S", "4a", 0.143, 0.0451, 0.8121], ["S", "4a", 0.154, 0.5554, 0.6393], ["S", "4a", 0.1642, 0.5537, 0.7987], ["S", "4a", 0.1698, 0.037, 0.6505], ["S", "4a", 0.1839, 0.4257, 0.015], ["S", "4a", 0.1883, 0.7699, 0.9224], ["S", "4a", 0.1893, 0.9266, 0.4327], ["S", "4a", 0.1919, 0.2851, 0.5299], ["S", "4a", 0.1932, 0.0919, 0.1142], ["S", "4a", 0.199, 0.6047, 0.3312], ["S", "4a", 0.2326, 0.2789, 0.8884], ["S", "4a", 0.235, 0.7611, 0.2101], ["S", "4a", 0.2425, 0.7746, 0.5566], ["S", "4a", 0.2443, 0.267, 0.2382]]}}, "notes_on_the_results": {"notes": ["It was stopped before it finished."]}, "run_times": {"this_calculation": ["The learned potential PET-MAD, first guess at the structure, which DFT may not use (216 atoms): 28 s on 4 vCPUs (Intel Xeon).", "VASP, r²SCAN single point (216 atoms, 3 k-points, spin-polarised, light settings): 4.9 h on 32 vCPUs (AMD EPYC).", "The learned potential PET-OMat, finite-difference Hessian to precondition DFT's relaxation (216 atoms): 1.8 min on 4 vCPUs (Intel Xeon).", "VASP, r²SCAN relaxation, unfinished (216 atoms, 3 k-points): 5.0 h on 32 vCPUs (AMD EPYC).", "Together these used 316 vCPU-hours."]}}